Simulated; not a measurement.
{"formula": "ScZr6Rh2", "space_group": "C2/m", "property": "orbital make-up of the electronic states", "method": {"name": "r²SCAN, with Löwdin's projections of the states", "program": "our DFT code", "known_error": "In our tests on 61 crystals, our DFT code and VASP agreed within 0.05 eV on a centre and 1 point on a share nine times in ten, but another choice of orbitals often changes a share by 10 to 60% of itself, and typically moves a centre by 0.1 eV, or by 0.3 for an early metal's d and 0.7 for a metal's p."}, "notes": ["Our DFT code projects the states on free atoms' orbitals, made orthogonal by Löwdin's method, and our own script averages over energy, so counts and shares are approximate.", "A shell's centre is the mean energy of the middle 80% of its filled states, over all its element's atoms, and its marks are the means around their 10% and 90% points. Its count includes its share of the bonds, so a formally empty shell has one too.", "Energies are from the Fermi level, and states are counted down to −12 eV, or −17 for Sc 3d and Zr 4d. A shell may have gaps between its marks, so its centre is a mean and needn't be a level. Weight in a distant band can pull a mark far out, and the centre too.", "Densities of states are of both spins, and are converged to about 5%, except beside narrow peaks and in dips. Those at the Fermi level are averaged over about 0.1 eV, so beside a steep edge they take in its tail.", "The rest of the states lies in shells that aren't named, such as most elements' outer s, or in no orbital, as between the atoms. Most metals' empty p shells aren't projected on, so their neighbours' counts and shares take in part of that weight.", "The d shell of Sc is wide enough to take in part of the neighbours' states, so its weight in the filled states and at the Fermi level can be too high."], "values": {"filled_shells": {"Sc 3d": {"electrons_per_atom": 1.7, "centre_eV": -1.7, "lower_mark_eV": -3.6, "upper_mark_eV": -0.3}, "Zr 4d": {"electrons_per_atom": 3.1, "centre_eV": -1.74, "lower_mark_eV": -3.6, "upper_mark_eV": -0.3}, "Rh 4d": {"electrons_per_atom": 8.3, "centre_eV": -3.1, "lower_mark_eV": -3.9, "upper_mark_eV": -1.7}}, "states_at_the_fermi_level_per_eV_per_atom": 0.93, "mean_states_per_eV_per_atom_in_ranges_from_the_fermi_level": {"−1.5 to 0 eV": 0.94, "−0.3 to 0 eV": 0.97, "0 to 0.3 eV": 0.97, "0 to 1.5 eV": 1.14}, "shares_at_the_fermi_level_percent": {"Zr 4d": 69, "Rh 4d": 8, "Sc 3d": 8, "the rest": 15}, "states_at_the_fermi_level_per_eV_per_atom_of_its_element": {"Sc 3d": 0.67, "Zr 4d": 0.96, "Rh 4d": 0.34}}, "structure": {"cell": {"a": 10.994, "b": 3.399, "c": 10.453, "beta": 108.29}, "sites": [["Sc", "2a", 0, 0, 0], ["Zr", "4i", 0.0189, 0, 0.3239], ["Zr", "4i", 0.311, 0, 0.1227], ["Zr", "4i", 0.3267, 0, 0.4275], ["Rh", "4i", 0.3382, 0, 0.7831]], "relaxed_in": "r²SCAN", "starting_structure": "a calculated one from the Alexandria database"}, "ground_state": {"method": "r²SCAN", "program": "our DFT code", "energy_above_hull_meV_per_atom": 52, "magnetic_order": "none"}, "notes_on_the_results": {"notes": ["Within 1.5 eV of the Fermi level the density of states, per eV and atom and averaged over about 0.1 eV, is highest (1.31) at +0.70 eV. Within 1.5 eV of the Fermi level it is lowest (0.69) at −0.95 eV."]}, "run_times": {"this_property": ["Our DFT code, r²SCAN single point with density of states (9 atoms, 11×11×11 k-mesh, 21×21×21 k-mesh for the density of states): 3.4 min on 16 vCPUs (AMD EPYC)."]}}